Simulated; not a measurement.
{"formula": "Na4Cr3UO14", "space_group": "P-1", "property": "band gap", "method": {"name": "HSE06, without phonons or spin–orbit coupling, but for the values that name the coupling", "program": "dft", "known_error": ""}, "notes": ["The change that spin–orbit coupling makes to the gap is from HSE06 made self-consistent with it.", "HSE06's band edges weren't searched for again with the coupling, so its gap with that may really be narrower.", "Coordinates of k are in the reciprocal axes of the conventional cell."], "caution": "The crystal's structure or ground state is in some doubt; see the notes after the results.", "values": {"band_gap_eV": 3.86, "gap_type": "indirect, but nearly direct", "valence_top_at": "zone-boundary point k = (0, 0.5, 0)", "conduction_bottom_at": "Γ", "least_direct_gap_eV": 3.87, "least_direct_gap_at": "zone-boundary point k = (0, 0.5, 0)", "band_gap_with_spin_orbit_eV": 3.75, "gap_type_with_spin_orbit": "direct, or nearly so", "least_direct_gap_with_spin_orbit_eV": 3.75}, "structure": {"cell": {"a": 7.122, "b": 8.449, "c": 11.494, "alpha": 80.51, "beta": 79.11, "gamma": 69.58}, "sites": [["Na", "2i", 0.0433, 0.4102, 0.1754], ["Na", "2i", 0.2206, 0.9632, 0.7147], ["Na", "2i", 0.2686, 0.7187, 0.0146], ["Na", "2i", 0.3459, 0.3496, 0.5426], ["Cr", "2i", 0.0214, 0.7631, 0.544], ["Cr", "2i", 0.2519, 0.1621, 0.9762], ["Cr", "2i", 0.4788, 0.5812, 0.7606], ["U", "2i", 0.3178, 0.8817, 0.2658], ["O", "2i", 0.0473, 0.5748, 0.6124], ["O", "2i", 0.0502, 0.0973, 0.3545], ["O", "2i", 0.063, 0.3312, 0.9491], ["O", "2i", 0.1274, 0.8306, 0.2114], ["O", "2i", 0.1444, 0.1851, 0.545], ["O", "2i", 0.2293, 0.0043, 0.925], ["O", "2i", 0.2421, 0.7659, 0.466], ["O", "2i", 0.247, 0.6732, 0.8224], ["O", "2i", 0.2509, 0.1267, 0.1234], ["O", "2i", 0.369, 0.4639, 0.1403], ["O", "2i", 0.4638, 0.2865, 0.3467], ["O", "2i", 0.4688, 0.194, 0.9119], ["O", "2i", 0.4851, 0.0774, 0.6792], ["O", "2i", 0.507, 0.5951, 0.2962]], "relaxed_in": "r²SCAN", "starting_structure": "a measured one from the Crystallography Open Database"}, "ground_state": {"method": "r²SCAN", "program": "dft", "energy_above_hull_meV_per_atom": 0, "band_gap_eV": 2.44, "band_gap_with_spin_orbit_eV": 2.26, "magnetic_order": "none"}, "notes_on_the_results": {"notes": ["A uranyl group also absorbs light from about 2.5 eV (Skrodzki et al., 2018, Sci. Rep. 8, 11629), by an excitation within the group, which a band gap leaves out.", "The remaining notes are on the crystal's structure and ground state.", "The ground state's band edges weren't searched for again with spin–orbit coupling, so its gap with that may be too wide."]}, "run_times": {"this_property": ["HSE06 single point with band energies (44 atoms, 18 k-points, bands at 8 k-points): 12 min on 32 vCPUs (Intel Xeon).", "HSE06 single point (44 atoms, 8 k-points): 4.5 min on 16 vCPUs (AMD EPYC).", "HSE06+SOC single point (44 atoms, 8 k-points): 16 min on 32 vCPUs (AMD EPYC).", "Together these used 16 vCPU-hours."]}}